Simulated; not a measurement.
{"formula": "CaSi(PO4)2", "space_group": "C2/m", "property": "Raman spectrum", "method": {"name": "harmonic modes at Γ, from force constants, Born charges and Raman tensors by perturbation theory in r²SCAN, with Placzek's formula for a powder's areas at 532 nm and 300 K, off resonance", "program": "The DFT code, with our own scripts for the modes, their symmetries and their areas", "known_error": "In our tests on 40 insulators, half of 110 measured Raman lines were met within 1.4%, and nine in ten within 7%; the line of largest area was the one that is measured strongest in 8 of 10 crystals (whose spectra we took from memory), and no efficiency was set against a measured one."}, "notes": ["Strongest means of largest area. Widths aren't calculated, and a narrow line may stand taller.", "Only a few kinds of bond are examined in naming a mode's motion, so it may also stretch others.", "Wavevectors q are in the reciprocal axes of the conventional cell.", "The remaining notes are on the crystal's structure and ground state.", "The gap in r²SCAN is typically 20 to 30% too narrow, by our tests."], "caution": "Some of these results are doubtful; see the notes after them.", "structure": {"cell": {"a": 7.652, "b": 4.995, "c": 6.903, "beta": 93.08}, "sites": [["Ca", "2a", 0, 0, 0], ["Si", "2c", 0, 0, 0.5], ["P", "4i", 0.3628, 0, 0.7119], ["O", "4i", 0.2223, 0, 0.5475], ["O", "4i", 0.3015, 0, 0.9148], ["O", "8j", 0.0217, 0.2465, 0.313]], "relaxed_in": "r²SCAN", "starting_structure": "a calculated one from the Open Quantum Materials Database"}, "values": {"lines_allowed_by_symmetry": 15, "strongest_line_cm-1": 1083, "strongest_line_percent_of_area": 23, "strongest_line_efficiency_1e-9_per_cm_per_sr": 28, "total_efficiency_1e-9_per_cm_per_sr": 120, "lines": [{"frequency_cm-1": 152, "symmetry": "Bg", "area_percent_of_strongest": 5, "kinetic_energy_and_motion": "O 100%; turns PO₄ groups"}, {"frequency_cm-1": 207, "symmetry": "Ag", "area_percent_of_strongest": 17, "kinetic_energy_and_motion": "O 74%, P 26%; shifts PO₄ groups"}, {"frequency_cm-1": 245, "symmetry": "Bg", "area_percent_of_strongest": 15, "kinetic_energy_and_motion": "O 73%, P 27%; shifts PO₄ groups"}, {"frequency_cm-1": 258, "symmetry": "Ag", "area_percent_of_strongest": 32, "kinetic_energy_and_motion": "O 76%, P 24%; shifts PO₄ groups"}, {"frequency_cm-1": 319, "symmetry": "Bg", "area_percent_of_strongest": 3, "kinetic_energy_and_motion": "O 99%; turns PO₄ groups"}, {"frequency_cm-1": 427, "symmetry": "Ag", "area_percent_of_strongest": 96, "kinetic_energy_and_motion": "O 77%, P 23%"}, {"frequency_cm-1": 496, "symmetry": "Ag", "area_percent_of_strongest": 39, "kinetic_energy_and_motion": "O 100%; bends PO₄ groups"}, {"frequency_cm-1": 527, "symmetry": "Bg", "area_percent_of_strongest": 16, "kinetic_energy_and_motion": "O 95%; bends PO₄ groups"}, {"frequency_cm-1": 558, "symmetry": "Ag", "area_percent_of_strongest": 40, "kinetic_energy_and_motion": "O 66%, P 34%; bends PO₄ groups"}, {"frequency_cm-1": 588, "symmetry": "Bg", "area_percent_of_strongest": 7, "kinetic_energy_and_motion": "O 70%, P 30%; bends PO₄ groups"}, {"frequency_cm-1": 688, "symmetry": "Ag", "area_percent_of_strongest": 7, "kinetic_energy_and_motion": "O 85%, P 15%; bends PO₄ groups"}, {"frequency_cm-1": 944, "symmetry": "Bg", "area_percent_of_strongest": 11, "kinetic_energy_and_motion": "O 64%, P 36%; stretches P–O antisymmetrically"}, {"frequency_cm-1": 1001, "symmetry": "Ag", "area_percent_of_strongest": 27, "kinetic_energy_and_motion": "O 74%, P 26%; stretches P–O antisymmetrically"}, {"frequency_cm-1": 1083, "symmetry": "Ag", "area_percent_of_strongest": 100, "kinetic_energy_and_motion": "O 90%; stretches P–O"}, {"frequency_cm-1": 1235, "symmetry": "Ag", "area_percent_of_strongest": 25, "kinetic_energy_and_motion": "O 58%, P 42%; stretches P–O antisymmetrically"}], "optical_modes_by_where_symmetry_allows_them": {"Raman": "9Ag + 6Bg", "infrared": "7Au + 11Bu"}, "mean_electronic_permittivity": 2.75}, "ground_state": {"method": "r²SCAN", "program": "dft", "energy_above_hull_meV_per_atom": 17, "magnetic_order": "none"}, "notes_on_the_results": {"notes": ["The line at 427 cm⁻¹ is 96% as strong as the strongest, so a small error could make them change places.", "In the vibration at 1083 cm⁻¹, with the largest move of an atom taken as 0.1 Å, the first-order changes of length include +0.01 to +0.11 Å for P–O (1.50 to 1.56 Å long, and changing most at 1.52), −0.09 to −0.03 Å for Si–O (1.72 to 1.80 Å long, and changing most at 1.72) and −0.05 to −0.01 Å for Ca–O (2.41 to 2.48 Å long, and changing most at 2.41).", "For the three strongest lines, the sites with at least 15% of the kinetic energy are: O1 (49%) and O2 (29%) in the Ag line at 1083 cm⁻¹; O3 (53%), P (23%) and O2 (16%) in the Ag line at 427 cm⁻¹; P (34%), O3 (29%), O1 (19%) and O2 (18%) in the Ag line at 558 cm⁻¹. An element's sites are numbered in the structure's order.", "The polar mode at 43 cm⁻¹ is so soft that a small error in the forces would move it far.", "Its harmonic spectrum, by frozen waves, has a mode of 82i cm⁻¹ at q = (1/2, 0, −1/2), so the crystal may distort at 0 K, and all of this is for the undistorted structure."]}, "run_times": {"this_property": ["r²SCAN DFPT Γ-point phonons, permittivity and Born charges with their ground state (12 atoms, 75 k-points, further k-points of its own for the field's response): 18 s on 16 vCPUs (Intel Xeon).", "r²SCAN DFPT Raman tensors and χ⁽²⁾ with their ground state (12 atoms, 48 k-points, 75-point k-mesh for the density and further k-points of its own for the field's response): 26 s on 16 vCPUs (Intel Xeon).", "Together these used 12 vCPU-minutes."]}}